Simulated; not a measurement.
{"formula": "HfO2", "space_group": "P4_2/mnm", "property": "point defect", "of": {"defect": "C on O's site"}, "method": {"name": "HSE06 supercell at one k-point, with the atoms held where r²SCAN left them after a search in PBEsol, and corrected for its size", "program": "VASP 6.6.1, with our DFT code for the band gap and the permittivities, and pydefect 0.10.1 for the correction"}, "notes": ["Charges from +4 to −2 were calculated, in a supercell of 72 atoms whose images lie 9.7 Å apart. There, at one mean-value k-point, away from Γ, VASP relaxed 28 defect structures with PBEsol, and then, with r²SCAN, the best at each charge that the defect held. A relaxation stops, often at its first step in the second functional, once it is predicted to gain under 4 meV more in the first or 8 meV in the second, and that gain is counted. One that runs out of steps may have up to 50 meV left. The size correction (after Kumagai and Oba) uses a static permittivity of 25 to 29 by axis.", "The remaining notes are on the crystal's structure and ground state.", "The gap in r²SCAN is typically 20 to 30% too narrow, by our tests."], "caution": "Some of these results are doubtful; see the notes after them.", "structure": {"cell": {"a": 4.838, "c": 3.22}, "sites": [["Hf", "2a", 0, 0, 0], ["O", "4f", 0.3051, 0.3051, 0]], "relaxed_in": "r²SCAN", "starting_structure": "a calculated one from the Materials Project"}, "values": {"host_band_gap_eV": 5.63, "stable_charges": [4, -1, -2], "further_charges_may_be_stable": true, "transition_levels": [{"charges": "+4/-1", "above_valence_band_eV": 2.73, "below_conduction_band_eV": 2.91}, {"charges": "-1/-2", "above_valence_band_eV": 3.32, "below_conduction_band_eV": 2.32}]}, "ground_state": {"method": "r²SCAN", "program": "our DFT code", "energy_above_hull_meV_per_atom": 41, "magnetic_order": "none"}, "notes_on_the_results": {"notes": ["VASP then ran HSE06 on eight of the defect's structures and on the perfect cell, with the atoms held. Those are the states that were stable in r²SCAN or might become so, and the hybrid hasn't tested any other charge. The valence-band top is the perfect cell's highest level, moved by r²SCAN's step from its k-point to the true top, and the gap of 5.6 eV is HSE06's by our DFT code. These values leave out spin–orbit coupling, which hardly changes the ground state's gap.", "As the Fermi level rises through the gap, the defect's charge goes from +4 to −1, then −2. (+4/−1) lies 2.73 eV above the valence-band top and 2.91 eV below the conduction-band bottom. It takes more than one electron at once (negative U), and there the charge +3 lies 0.35 eV higher, +2 lies 0.83 eV higher, +1 lies 0.37 eV higher and 0 lies 0.04 eV higher. (−1/−2) lies 3.32 eV above the valence-band top and 2.32 eV below the conduction-band bottom.", "Counting from the valence-band top, the study from r²SCAN's energies, in the same gap, has (+4/0) at 2.57 eV; (0/−1) at 2.62 eV; (−1/−2) at 3.25 eV.", "At a charge of −2, it has 3 Hf at 2.05 Å, where O had 3 Hf at 2.09 Å, and lies 0.4 Å off the site. At a charge of −1, with one unpaired electron and 59% of the atoms' spin on one C, it has 3 Hf at 2.10 Å, where O had 3 Hf at 2.09 Å. At a charge of +4, it has 2 O at 1.33 to 1.36 Å, where O had 3 Hf at 2.09 Å (of which 3 Hf are now 2.61 to 3.25 Å away), and lies 1.8 Å off the site.", "No charge more positive than +4 was calculated, though it may reach one, so a level may be missing. Only the nearest neighbours are listed, so longer bonds may be left out.", "HSE06 often makes so wide a gap too narrow, by a few tenths of an eV or, in the widest, by over 2 eV, so levels may lie further from one edge or both than is given, and one just inside the true gap may be missed.", "The remaining notes are on the crystal's structure and ground state.", "The crystal lies 41 meV per atom above another structure of this formula, a measured one (COD 1528988) in space group P2_1/c."], "on_the_method": {"known_error": "Only two deep acceptors' levels were checked, which were 0.06 and 0.13 eV deeper than measured."}}, "run_times": {"this_property": ["Our DFT code, r²SCAN single point (6 atoms, 175 k-points): 6 s on 4 vCPUs (Intel Xeon).", "Our DFT code, HSE06 single point with band energies (6 atoms, 64 k-points, bands at 1 k-point): 12 s on 16 vCPUs (Intel Xeon).", "Our DFT code, r²SCAN single point with band energies (6 atoms, 250 k-points, bands at 4 k-points): 4 s on 4 vCPUs (Intel Xeon).", "Our DFT code, r²SCAN DFPT Γ-point phonons, permittivity and Born charges with their ground state (6 atoms, 175 k-points, further k-points of its own for the field's response): 26 s on 4 vCPUs (Intel Xeon).", "pydefect, finite-size charge corrections, 46 runs: 2 to 5 s each on 4 vCPUs (AMD EPYC), summing to 1.7 min.", "Its runs, timed or not, include those on the perfect crystal, and the semilocal search for the defect's structures."]}}